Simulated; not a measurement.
{"formula": "BiIrTe", "space_group": "P2_13", "property": "large polarons", "method": {"name": "r²SCAN, by Fröhlich's model and Feynman's solution of it, from the band masses, the Born charges and the vibrations at Γ", "program": "dft", "known_error": "In our tests on six simple semiconductors and halides, the electrons' coupling lay within 20% of the value that follows from measurements in five (listed by Devreese, arXiv:cond-mat/0004497) and was half of it in CuCl (whose measured phonon we took from memory), and holes, edges of d or f bands and compounds of Pb, Bi or Po weren't tested."}, "notes": ["Spin–orbit coupling is left out. Where an edge is made of the levels of Bi or Ir or Te, other than s levels, it can change that carrier's mass severalfold, and the other values change with the mass.", "Masses are in electron masses, at the polar phonons' energy from each band edge, and α is the Fröhlich coupling. The model leaves out short-range forces, which can trap a carrier whatever its α.", "Here k is in the reciprocal vectors of the cell that is given.", "The remaining notes are on the crystal's structure and ground state.", "With spin–orbit coupling a gap in r²SCAN is usually too narrow, so it needn't be nearer the real one than the gap without."], "caution": "Some of these results are doubtful; see the notes after them.", "structure": {"cell": {"a": 6.568}, "sites": [["Bi", "4a", 0.3688, 0.3688, 0.3688], ["Ir", "4a", 0.0067, 0.0067, 0.0067], ["Te", "4a", 0.6254, 0.6254, 0.6254]], "relaxed_in": "r²SCAN", "starting_structure": "a calculated one from the Alexandria database"}, "values": {"electron_frohlich_coupling": 0.166, "electron_polaron_binding_meV": 3.2, "electron_polaron_mass_m_e": 0.32, "hole_frohlich_coupling": 0.156, "hole_polaron_binding_meV": 3.0, "hole_polaron_mass_m_e": 0.29, "mean_longitudinal_polar_phonon_meV": 19}, "ground_state": {"method": "r²SCAN", "program": "dft", "energy_above_hull_meV_per_atom": 0, "magnetic_order": "none"}, "notes_on_the_results": {"notes": ["ε∞ is 23.36 and ε₀ is 30.8, and 1/ε∞ − 1/ε₀, as a mean over directions, is 0.0103. The longitudinal polar modes that screen most lie between 10 and 24 meV.", "Electrons, at a point near k = (0.47, 0.47, 0.47): the conductivity mass is 0.31, and α uses ⟨√m⟩² = 0.36, over 2 bands. Summed over the polar modes, α is 0.17, and with a mean phonon of 19 meV the length √(ħ/2mω) is 23.7 Å. The polaron is bound by 3.2 meV, and its mass is 0.32. With the band's anisotropy, the coupling is taken to add to the polaron's mass as α = 0.21 would in a round band. By direction and band, the masses run from about 0.17 to 1.2 or more, so one mass stands for them only roughly. Another valley at a point near k = (0.09, 0.08, 0), 0.11 eV further from the gap, is left out.", "Holes, at a point near k = (0.33, 0, 0.31): the conductivity mass is 0.28, and α uses ⟨√m⟩² = 0.31. Summed over the polar modes, α is 0.16, and with a mean phonon of 19 meV the length √(ħ/2mω) is 25.4 Å. The polaron is bound by 3.0 meV, and its mass is 0.29. With the band's anisotropy, the coupling is taken to add to the polaron's mass as α = 0.18 would in a round band. By direction and band, the masses run from about 0.15 to 0.55 or more, so one mass stands for them only roughly.", "With so narrow a calculated gap, ε∞ and a light band's mass can be far off, and the polarons' values with them.", "The remaining notes are on the crystal's structure and ground state.", "Without spin–orbit coupling, a narrow gap in r²SCAN of a compound of Sb, Te, Hg or Tl can be too wide as well as too narrow."]}, "run_times": {"this_property": ["r²SCAN DFPT Γ-point phonons, permittivity and Born charges with their ground state (12 atoms, 5×5×5 k-mesh, further k-points of its own for the field's response): 58 s on 16 vCPUs (AMD EPYC).", "r²SCAN single point with band energies, 2 runs (12 atoms, 5×5×5 k-mesh): 26 s (bands at 134 k-points) and 28 s (bands at 197 k-points) on 16 vCPUs (AMD EPYC).", "r²SCAN single point with band energies, 5 runs (12 atoms, 5×5×5 k-mesh): from 13 s (bands at 1 k-point) to 26 s (bands at 15 k-points) on 4 vCPUs, summing to 86 s.", "Together these used 36 vCPU-minutes."]}}